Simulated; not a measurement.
{"formula": "ZrPd6Te", "space_group": "P4/mmm", "property": "electric field gradients and quadrupole couplings", "method": {"name": "r²SCAN", "program": "our DFT code", "known_error": "In our tests on 74 crystals, 83 quadrupole couplings of various elements lay typically 10% from the measured ones, and within 25% four times in five, though small ones can be far off."}, "notes": ["The gradients are for atoms at rest. Vzz is the tensor's principal value of largest size. A coupling is the size of eQVzz/h, for the isotope's tabulated quadrupole moment Q (Stone, IAEA, INDC(NDS)-0833, 2021). A site's number counts its element's sites in the structure's order.", "Spin–orbit coupling is left out, which can move the gradients at and beside Te. In our tests it moved some heavy elements' by next to nothing, and Bi's in Bi₂Se₃ by over half."], "caution": "Some of these results are doubtful; see the notes after them.", "values": {"sites": {"Zr": {"Vzz_1e21_V_per_m2": 1.2, "asymmetry": 0.0, "isotope": "91Zr", "quadrupole_coupling_size_MHz": 5.11, "highest_NQR_line_MHz": 1.53}, "Pd1": {"Vzz_1e21_V_per_m2": -10.4, "asymmetry": 0.0, "Vzz_axis": "along c", "isotope": "105Pd", "quadrupole_coupling_size_MHz": 165, "highest_NQR_line_MHz": 49.6}, "Pd2": {"Vzz_1e21_V_per_m2": -6.68, "asymmetry": 0.0, "Vzz_axis": "along c", "isotope": "105Pd", "quadrupole_coupling_size_MHz": 107, "highest_NQR_line_MHz": 32.0}, "Pd3": {"Vzz_1e21_V_per_m2": -9.5, "asymmetry": 0.05, "Vzz_axis": "at right angles to c", "isotope": "105Pd", "quadrupole_coupling_size_MHz": 152, "highest_NQR_line_MHz": 45.5}, "Te": {"Vzz_1e21_V_per_m2": 5.97, "asymmetry": 0.0}}}, "structure": {"cell": {"a": 4.018, "c": 8.151}, "sites": [["Zr", "1a", 0, 0, 0], ["Pd", "1c", 0.5, 0.5, 0], ["Pd", "1d", 0.5, 0.5, 0.5], ["Pd", "4i", 0, 0.5, 0.2386], ["Te", "1b", 0, 0, 0.5]], "relaxed_in": "r²SCAN", "starting_structure": "a calculated one from the Alexandria database"}, "ground_state": {"method": "r²SCAN", "program": "our DFT code", "energy_above_hull_meV_per_atom": 57, "magnetic_order": "none"}, "notes_on_the_results": {"notes": ["By Löwdin's projections, Pd1's d orbitals hold 9.30 electrons, and dxy + dx²−y² − (dxz + dyz)/2 − dz² is −0.07, with z along the axis of Vzz; Pd2's d orbitals hold 9.38 electrons, and dxy + dx²−y² − (dxz + dyz)/2 − dz² is −0.07, with z along the axis of Vzz; Pd3's d orbitals hold 9.36 electrons, and dxy + dx²−y² − (dxz + dyz)/2 − dz² is −0.06, with z along the axis of Vzz. These counts move charge from anions to cations, so they compare only between sites with like neighbours, and to about 0.03 electron. A positive imbalance makes Vzz more positive, but uneven p orbitals, which aren't counted, often outweigh it.", "The gradient at Pd1, Pd2 and Pd3 is what is left of large parts that cancel. In our repeats of gradients over 0.3 × 10²¹ V/m² that passed our other checks, our DFT code's and VASP's sizes differed by over a quarter at 3 of 36 sites of Pd and 12 of 55 of Pt.", "At Zr and Te, a coarser mesh of k-points may change the gradient by up to a quarter, or by 0.04 × 10²¹ V/m² where it is small."]}, "run_times": {"this_property": ["Our DFT code, r²SCAN single point with electric field gradients (8 atoms, 2,800 k-points): 18 s on 16 vCPUs (AMD EPYC).", "Our DFT code, r²SCAN single point with electric field gradients (8 atoms, 1,440 k-points): 39 s on 4 vCPUs (AMD EPYC).", "Our DFT code, r²SCAN single point (8 atoms, 648 k-points): 23 s on 4 vCPUs (AMD EPYC).", "Together these used 8.9 vCPU-minutes."]}}